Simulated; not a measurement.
{"formula": "Tl3La3NpS8", "space_group": "R-3m", "property": "magnetic ground state among collinear orders", "method": {"name": "r²SCAN+rVV10", "program": "dft", "known_error": "On compounds of Ce, Yb and the actinides in our tests, it told rightly whether a magnet has a net moment or is an antiferromagnet in 29 of 41, and gave moments to 30 of 43 that have no magnetic order."}, "notes": ["The moments are spins alone, and a site's is that within a sphere whose radius is about 0.4 of its atom's shortest bond.", "The values with spin–orbit coupling rest on a further run, with no atom moved and the spins started along c. All the others leave it out. A small change in an actinide's spin doesn't show that the coupling matters little.", "A partly filled 5f shell has several states in r²SCAN, and a calculation can end in one that is up to 0.1 eV per atom above the lowest, with another gap and another ranking of the magnetic orders.", "The moments on neptunium are the spins alone, without the orbital moment, which opposes the spin and is usually as large or larger. The real moments on neptunium, and their order, may be quite different, or they may vanish.", "r²SCAN puts the filled 5f levels of neptunium too high and the empty ones too low, so the real gap may be much wider than r²SCAN's.", "With spin–orbit coupling a gap in r²SCAN+rVV10 is usually too narrow, so it needn't be nearer the real one than the gap without."], "caution": "Some of these results are doubtful; see the notes after them.", "structure": {"cell": {"a": 8.42, "c": 22.11}, "sites": [["Tl", "9d", 0.5, 0, 0.5], ["La", "9e", 0.5, 0, 0], ["Np", "3a", 0, 0, 0], ["S", "6c", 0, 0, 0.2641], ["S", "18h", 0.1568, 0.8432, 0.0662]], "relaxed_in": "r²SCAN+rVV10", "starting_structure": "a calculated one from the Alexandria database"}, "values": {"magnetic_order": "antiferromagnetic", "kind_of_order_is_decided_in_this_method": false, "net_moment_μB_per_formula_unit": 0.0, "site_moments_μB": {"Np": [2.94, -2.94]}, "with_spin_orbit": {"sizes_of_spin_moments_μB": {"Np": 2.78}}, "without_it_on_the_same_k_points": {"sizes_of_spin_moments_μB": {"Np": 2.94}}, "list_of_orders": [{"order": "the ground state's order (spins opposed in 2/3 of the Np–Np pairs at 8.41 Å and 1/3 at 8.83 Å)", "energy_meV_per_magnetic_atom": -441}, {"order": "spins opposed in 2/3 of the Np–Np pairs at 8.41 Å and 2/3 at 8.83 Å", "energy_meV_per_magnetic_atom": -311}, {"order": "parallel spins", "energy_meV_per_magnetic_atom": 0}, {"order": "spins opposed in none of the Np–Np pairs at 8.41 Å and all at 8.83 Å", "energy_meV_per_magnetic_atom": 0.2}]}, "ground_state": {"method": "r²SCAN+rVV10", "program": "dft", "energy_above_hull_meV_per_atom": 64}, "notes_on_the_results": {"notes": ["By their coarse meshes of k-points, the list's energies can be several meV off.", "The magnetic order is undecided, since the lowest states are too close to rank with confidence. One of them has a net moment of 3.0 μB per formula unit, and the values are for another. Spins are opposed in 2/3 of the Np–Np pairs at 8.42 Å and in 1/3 at 8.83 Å. The spins form alternating (101) layers, 6.9 Å apart. With its spins parallel, the net moment is 3.00 μB per formula unit, which counts the spin outside the spheres too.", "This is the lowest state found from seven collinear starts. The list's distances and energies, per Np, are from rougher runs with fewer k-points, on the structure relaxed from parallel spins. With the two compared states relaxed and with the full k-points, this state lies 0.4 meV per Np below parallel spins. The list leaves out the state without moments, which lies at +1788. In the list, the states at 0 and +0.2 are metals.", "The starting structure's symmetry leaves electrons in a partly filled degenerate level, which this order's lower symmetry splits. Parallel spins weren't found with the same distortion, so the small difference between the two may hold more than a coupling of the spins.", "Spin–orbit coupling, which the search of orders leaves out, splits an f shell's levels by itself, so the real crystal may gain nothing by distorting.", "The list's differences are far larger than the final runs', so its states probably have other fillings of the orbitals, and those differences aren't couplings of the spins.", "The ground state's band edges weren't searched for again with spin–orbit coupling, so its gap with that may be too wide."]}}